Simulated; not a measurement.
{"series": "interstitial F in a stack of amorphous Al₂O₃ on amorphous InGaZnO₄, by its depth at interface 1, amorphous InGaZnO₄ under amorphous Al₂O₃", "what_changes": "its depth, and with it the local bonds and strain, and the potential of any built-in field, which in a glass is an accident of this small cell", "about": "These values are gathered from the members' own records, and the series may have further members that aren't given here. A pair of members is compared in the methods that have both. The methods disagree on it if two put it in opposite orders, each by more than any stated margin, and it's otherwise too close to tell if one is within that margin. Signs are counted likewise. A percentage is null where the mean size is within the margin. Agreement between methods doesn't show that they're right.", "quantities": [{"quantity": "the formation energy of charge 0, in eV, with atoms exchanged with their elements", "methods_and_checks": ["Plane-wave PAW DFT, with waves that fade out about a cutoff of 510 eV and end at 561, the one k-point (¼, ¼, ¼) and 0.01 eV of Gaussian smearing. The meta-GGA r²SCAN and the screened hybrid HSE06 each relaxed all the atoms, at a fixed lattice. Each cell is a periodic stack of 200 to 350 atoms or so, and a charge's images are corrected for in a model of layered dielectrics. Each charge has the lowest form that a search found near that site with the charge kept at the defect. Where a level lies outside the stack's gap, one of its charges is only metastable, and may lie several eV over a form that gives its carrier to the bands. A layer's band edges are calculated apart, in the same functional on a k-mesh, and lined up by the potential at its inner atoms. They are the bulk material's, and lack a thin layer's confinement, though a monolayer's are those of the lone sheet. A crystal's have r²SCAN's shift from spin–orbit coupling, which nothing else has, and a glass's lie in the tails of its bands. Against 10 measured levels of dangling bonds at Si and SiC under SiO₂, HSE06 was 0.58 eV off on average (28% of the gap). That failed our check, as it did no better between like cases than predicting no change. On Si its +1/0 levels were on average 0.31 eV too low (28%), and its 0/−1 levels 0.13 eV too high (12%). On SiC those of a C adatom over a second-layer C, which may not be the measured centre, were 2.01 eV too high (62%). Against 46 measured levels of main-group defects in bulk crystals, placed in the middle of such stacks' channels, HSE06 gave a value for 43, and was 0.13 eV off on average (7% of the gap). That missed our marks, but beat predicting no change between like cases. Against 24 measured levels of transition metals placed likewise, HSE06 was 0.18 eV off on average (13% of the gap). That passed our check. Against 9 measured levels in insulators, which are less surely assigned, HSE06 gave a value for 7, and was 0.54 eV off on average (8% of the insulator's calculated gap), mostly too low. That missed our marks, but beat predicting no change between like cases. Against 36 measured valence offsets at insulators, HSE06 was 0.73 eV off on average (36% of their size), mostly too low. That missed our marks, but beat predicting no change between like cases. HSE06's isotropic hyperfine couplings were a median of 22% from 9 measured ones. That missed our marks, but beat predicting no change between like cases."], "members": [{"member": "6.3 Å into the amorphous InGaZnO₄ from interface 2, amorphous InGaZnO₄ over amorphous Al₂O₃ (started beside O75)", "note": "In HSE06 these atoms have left their sites in the clean stack, by up to 2.4 Å: in charge −1, O75. The energies and levels of such a charge include that rearrangement. In HSE06's charge −1 the stack has rebonded well beyond the defect, and an atom over 5 Å away has moved by over 1 Å. Its energy and levels include that rearrangement. In HSE06's charge +1 the stack's own anions have bonded to each other (O140–O242), which takes two holes. A level that makes such a bond may be the stack's own, and the search reaches it beside only some defects. In HSE06's charge −1 the added atom has pushed one of the stack's own over 2 Å away. The place given is the added atom's, and the trap may lie several Å from it. In HSE06's charge −1 the atoms that have moved or rebonded reach nearly or right across the cell, so that form may need its own periodic images. A cell of twice the area gave no check of it.", "HSE06": -0.88, "HISS": -1.03, "r²SCAN": -1.31}, {"member": "2.5 Å into the amorphous InGaZnO₄ from interface 1, amorphous InGaZnO₄ under amorphous Al₂O₃ (started beside O74)", "note": "In HSE06's charge +1 the stack's own anions have bonded to each other (O129–O140), which takes two holes. A level that makes such a bond may be the stack's own, and the search reaches it beside only some defects. In a cell of twice the area, charge −1 relaxed to other bonds, which is part of its change there. In a cell of twice the area, charge 0 didn't stay at the defect or gave no result, so it may be bound only by the small cell. In HSE06 the far atoms' potential fits the model of charge −1 poorly, so its correction is less sure.", "HSE06": -1.08, "HISS": -1.28, "r²SCAN": -1.43}, {"member": "1.1 Å into the amorphous InGaZnO₄ from interface 1, amorphous InGaZnO₄ under amorphous Al₂O₃ (started beside O216)", "note": "In HSE06 these atoms have left their sites in the clean stack, by up to 2.7 Å: in charge +3, O216 and O266; in charge +2 and +1, O216. The energies and levels of such a charge include that rearrangement. In charge +3 the atoms ended in different forms in HSE06 and r²SCAN, so part of their difference is one of structure. In HSE06's charge +3 and −1 the stack has rebonded well beyond the defect, and an atom over 5 Å away has moved by over 1 Å. Its energy and levels include that rearrangement. In HSE06's charge +3, +2 and +1 the stack's own anions have bonded to each other (O216–O266), which takes two holes. A level that makes such a bond may be the stack's own, and the search reaches it beside only some defects. In HSE06's charge +3, +2 and +1 the added atom has pushed one of the stack's own over 2 Å away. The place given is the added atom's, and the trap may lie several Å from it. In a cell of twice the area, charge +3 and −1 relaxed to other bonds, which is part of its change there.", "HSE06": -0.56, "HISS": -0.59, "r²SCAN": -0.99}, {"member": "0.2 Å into the amorphous Al₂O₃ from interface 1, amorphous InGaZnO₄ under amorphous Al₂O₃ (started beside O134)", "note": "In HSE06 these atoms have left their sites in the clean stack, by up to 2.1 Å: in charge +1 and 0, O105. The energies and levels of such a charge include that rearrangement. In HSE06's charge +1 the stack's own anions have bonded to each other (O105–O130), which takes two holes. A level that makes such a bond may be the stack's own, and the search reaches it beside only some defects. In HSE06's charge +1 the added atom has pushed one of the stack's own over 2 Å away. The place given is the added atom's, and the trap may lie several Å from it.", "r²SCAN": -1.35}, {"member": "1.8 Å into the amorphous Al₂O₃ from interface 1, amorphous InGaZnO₄ under amorphous Al₂O₃ (started beside O122)", "note": "In HSE06 these atoms have left their sites in the clean stack, by up to 1.7 Å: in charge +1 and 0, O122; in charge −1, O205. The energies and levels of such a charge include that rearrangement. In charge 0 the atoms ended in different forms in HSE06 and r²SCAN, so part of their difference is one of structure. In HSE06's charge +1 the stack's own anions have bonded to each other (O122–O220), which takes two holes. A level that makes such a bond may be the stack's own, and the search reaches it beside only some defects.", "HSE06": -0.55, "HISS": -0.7, "r²SCAN": -0.94}]}, {"quantity": "the level +1/0, in eV over the valence edge of amorphous InGaZnO₄", "methods_and_checks": ["Plane-wave PAW DFT, with waves that fade out about a cutoff of 510 eV and end at 561, the one k-point (¼, ¼, ¼) and 0.01 eV of Gaussian smearing. The meta-GGA r²SCAN and the screened hybrid HSE06 each relaxed all the atoms, at a fixed lattice. Each cell is a periodic stack of 200 to 350 atoms or so, and a charge's images are corrected for in a model of layered dielectrics. Each charge has the lowest form that a search found near that site with the charge kept at the defect. Where a level lies outside the stack's gap, one of its charges is only metastable, and may lie several eV over a form that gives its carrier to the bands. A layer's band edges are calculated apart, in the same functional on a k-mesh, and lined up by the potential at its inner atoms. They are the bulk material's, and lack a thin layer's confinement, though a monolayer's are those of the lone sheet. A crystal's have r²SCAN's shift from spin–orbit coupling, which nothing else has, and a glass's lie in the tails of its bands. Against 10 measured levels of dangling bonds at Si and SiC under SiO₂, HSE06 was 0.58 eV off on average (28% of the gap). That failed our check, as it did no better between like cases than predicting no change. On Si its +1/0 levels were on average 0.31 eV too low (28%), and its 0/−1 levels 0.13 eV too high (12%). On SiC those of a C adatom over a second-layer C, which may not be the measured centre, were 2.01 eV too high (62%). Against 46 measured levels of main-group defects in bulk crystals, placed in the middle of such stacks' channels, HSE06 gave a value for 43, and was 0.13 eV off on average (7% of the gap). That missed our marks, but beat predicting no change between like cases. Against 24 measured levels of transition metals placed likewise, HSE06 was 0.18 eV off on average (13% of the gap). That passed our check. Against 9 measured levels in insulators, which are less surely assigned, HSE06 gave a value for 7, and was 0.54 eV off on average (8% of the insulator's calculated gap), mostly too low. That missed our marks, but beat predicting no change between like cases. Against 36 measured valence offsets at insulators, HSE06 was 0.73 eV off on average (36% of their size), mostly too low. That missed our marks, but beat predicting no change between like cases. HSE06's isotropic hyperfine couplings were a median of 22% from 9 measured ones. That missed our marks, but beat predicting no change between like cases."], "members": [{"member": "in charge +1, 6.4 Å into the amorphous InGaZnO₄ from interface 2, amorphous InGaZnO₄ over amorphous Al₂O₃; in charge 0, 6.3 Å into the amorphous InGaZnO₄ from interface 2, amorphous InGaZnO₄ over amorphous Al₂O₃ (started beside O75)", "note": "In HSE06 these two charges are never the lowest together. In HSE06 these atoms have left their sites in the clean stack, by up to 2.4 Å: in charge −1, O75. The energies and levels of such a charge include that rearrangement. In HSE06's charge −1 the stack has rebonded well beyond the defect, and an atom over 5 Å away has moved by over 1 Å. Its energy and levels include that rearrangement. In HSE06's charge +1 the stack's own anions have bonded to each other (O140–O242), which takes two holes. A level that makes such a bond may be the stack's own, and the search reaches it beside only some defects. In HSE06's charge −1 the added atom has pushed one of the stack's own over 2 Å away. The place given is the added atom's, and the trap may lie several Å from it. In HSE06's charge −1 the atoms that have moved or rebonded reach nearly or right across the cell, so that form may need its own periodic images. A cell of twice the area gave no check of it.", "HSE06": 1.98, "HISS": 2.58, "TASK": 0.75, "r²SCAN": 0.81}, {"member": "in charge +1, 4.2 Å into the amorphous InGaZnO₄ from interface 1, amorphous InGaZnO₄ under amorphous Al₂O₃; in charge 0, 2.5 Å into the amorphous InGaZnO₄ from interface 1, amorphous InGaZnO₄ under amorphous Al₂O₃ (started beside O74)", "note": "In HSE06 these two charges are never the lowest together. In HSE06's charge +1 the stack's own anions have bonded to each other (O129–O140), which takes two holes. A level that makes such a bond may be the stack's own, and the search reaches it beside only some defects. In a cell of twice the area, charge −1 relaxed to other bonds, which is part of its change there. In a cell of twice the area, charge 0 didn't stay at the defect or gave no result, so it may be bound only by the small cell. In HSE06 the far atoms' potential fits the model of charge −1 poorly, so its correction is less sure.", "HSE06": 1.97, "HISS": 2.42, "TASK": 1.0, "r²SCAN": 0.95}, {"member": "in charge +1, 0.4 Å into the amorphous InGaZnO₄ from interface 1, amorphous InGaZnO₄ under amorphous Al₂O₃; in charge 0, 1.1 Å into the amorphous InGaZnO₄ from interface 1, amorphous InGaZnO₄ under amorphous Al₂O₃ (started beside O216)", "note": "In HSE06 these two charges are never the lowest together. In HSE06 these atoms have left their sites in the clean stack, by up to 2.7 Å: in charge +3, O216 and O266; in charge +2 and +1, O216. The energies and levels of such a charge include that rearrangement. In charge +3 the atoms ended in different forms in HSE06 and r²SCAN, so part of their difference is one of structure. In HSE06's charge +3 and −1 the stack has rebonded well beyond the defect, and an atom over 5 Å away has moved by over 1 Å. Its energy and levels include that rearrangement. In HSE06's charge +3, +2 and +1 the stack's own anions have bonded to each other (O216–O266), which takes two holes. A level that makes such a bond may be the stack's own, and the search reaches it beside only some defects. In HSE06's charge +3, +2 and +1 the added atom has pushed one of the stack's own over 2 Å away. The place given is the added atom's, and the trap may lie several Å from it. In a cell of twice the area, charge +3 and −1 relaxed to other bonds, which is part of its change there.", "HSE06": 2.1, "HISS": 2.88, "TASK": 0.62}, {"member": "in charge +1, 0.2 Å into the amorphous InGaZnO₄ from interface 1, amorphous InGaZnO₄ under amorphous Al₂O₃; in charge 0, 0.2 Å into the amorphous Al₂O₃ from interface 1, amorphous InGaZnO₄ under amorphous Al₂O₃ (started beside O134)", "note": "In HSE06 these two charges are never the lowest together. In HSE06 these atoms have left their sites in the clean stack, by up to 2.1 Å: in charge +1 and 0, O105. The energies and levels of such a charge include that rearrangement. In HSE06's charge +1 the stack's own anions have bonded to each other (O105–O130), which takes two holes. A level that makes such a bond may be the stack's own, and the search reaches it beside only some defects. In HSE06's charge +1 the added atom has pushed one of the stack's own over 2 Å away. The place given is the added atom's, and the trap may lie several Å from it.", "HSE06": 1.55, "HISS": 2.39, "TASK": -0.2, "r²SCAN": 0.22}, {"member": "in charge +1, 1.8 Å into the amorphous Al₂O₃ from interface 1, amorphous InGaZnO₄ under amorphous Al₂O₃; in charge 0, 1.8 Å into the amorphous Al₂O₃ from interface 1, amorphous InGaZnO₄ under amorphous Al₂O₃ (started beside O122)", "note": "In HSE06 these two charges are never the lowest together. In HSE06 these atoms have left their sites in the clean stack, by up to 1.7 Å: in charge +1 and 0, O122; in charge −1, O205. The energies and levels of such a charge include that rearrangement. In charge 0 the atoms ended in different forms in HSE06 and r²SCAN, so part of their difference is one of structure. In HSE06's charge +1 the stack's own anions have bonded to each other (O122–O220), which takes two holes. A level that makes such a bond may be the stack's own, and the search reaches it beside only some defects.", "HSE06": 0.73, "HISS": 1.13, "TASK": -0.53}]}, {"quantity": "the formation energy of charge +1, in eV, with atoms exchanged with their elements and the Fermi level at the valence edge of amorphous InGaZnO₄", "methods_and_checks": ["Plane-wave PAW DFT, with waves that fade out about a cutoff of 510 eV and end at 561, the one k-point (¼, ¼, ¼) and 0.01 eV of Gaussian smearing. The meta-GGA r²SCAN and the screened hybrid HSE06 each relaxed all the atoms, at a fixed lattice. Each cell is a periodic stack of 200 to 350 atoms or so, and a charge's images are corrected for in a model of layered dielectrics. Each charge has the lowest form that a search found near that site with the charge kept at the defect. Where a level lies outside the stack's gap, one of its charges is only metastable, and may lie several eV over a form that gives its carrier to the bands. A layer's band edges are calculated apart, in the same functional on a k-mesh, and lined up by the potential at its inner atoms. They are the bulk material's, and lack a thin layer's confinement, though a monolayer's are those of the lone sheet. A crystal's have r²SCAN's shift from spin–orbit coupling, which nothing else has, and a glass's lie in the tails of its bands. Against 10 measured levels of dangling bonds at Si and SiC under SiO₂, HSE06 was 0.58 eV off on average (28% of the gap). That failed our check, as it did no better between like cases than predicting no change. On Si its +1/0 levels were on average 0.31 eV too low (28%), and its 0/−1 levels 0.13 eV too high (12%). On SiC those of a C adatom over a second-layer C, which may not be the measured centre, were 2.01 eV too high (62%). Against 46 measured levels of main-group defects in bulk crystals, placed in the middle of such stacks' channels, HSE06 gave a value for 43, and was 0.13 eV off on average (7% of the gap). That missed our marks, but beat predicting no change between like cases. Against 24 measured levels of transition metals placed likewise, HSE06 was 0.18 eV off on average (13% of the gap). That passed our check. Against 9 measured levels in insulators, which are less surely assigned, HSE06 gave a value for 7, and was 0.54 eV off on average (8% of the insulator's calculated gap), mostly too low. That missed our marks, but beat predicting no change between like cases. Against 36 measured valence offsets at insulators, HSE06 was 0.73 eV off on average (36% of their size), mostly too low. That missed our marks, but beat predicting no change between like cases. HSE06's isotropic hyperfine couplings were a median of 22% from 9 measured ones. That missed our marks, but beat predicting no change between like cases."], "members": [{"member": "6.4 Å into the amorphous InGaZnO₄ from interface 2, amorphous InGaZnO₄ over amorphous Al₂O₃ (started beside O75)", "note": "In HSE06 these atoms have left their sites in the clean stack, by up to 2.4 Å: in charge −1, O75. The energies and levels of such a charge include that rearrangement. In HSE06's charge −1 the stack has rebonded well beyond the defect, and an atom over 5 Å away has moved by over 1 Å. Its energy and levels include that rearrangement. In HSE06's charge +1 the stack's own anions have bonded to each other (O140–O242), which takes two holes. A level that makes such a bond may be the stack's own, and the search reaches it beside only some defects. In HSE06's charge −1 the added atom has pushed one of the stack's own over 2 Å away. The place given is the added atom's, and the trap may lie several Å from it. In HSE06's charge −1 the atoms that have moved or rebonded reach nearly or right across the cell, so that form may need its own periodic images. A cell of twice the area gave no check of it.", "HSE06": -2.85, "HISS": -3.61, "r²SCAN": -2.12}, {"member": "4.2 Å into the amorphous InGaZnO₄ from interface 1, amorphous InGaZnO₄ under amorphous Al₂O₃ (started beside O74)", "note": "In HSE06's charge +1 the stack's own anions have bonded to each other (O129–O140), which takes two holes. A level that makes such a bond may be the stack's own, and the search reaches it beside only some defects. In a cell of twice the area, charge −1 relaxed to other bonds, which is part of its change there. In a cell of twice the area, charge 0 didn't stay at the defect or gave no result, so it may be bound only by the small cell. In HSE06 the far atoms' potential fits the model of charge −1 poorly, so its correction is less sure.", "HSE06": -3.06, "HISS": -3.7, "r²SCAN": -2.38}, {"member": "0.4 Å into the amorphous InGaZnO₄ from interface 1, amorphous InGaZnO₄ under amorphous Al₂O₃ (started beside O216)", "note": "In HSE06 these atoms have left their sites in the clean stack, by up to 2.7 Å: in charge +3, O216 and O266; in charge +2 and +1, O216. The energies and levels of such a charge include that rearrangement. In charge +3 the atoms ended in different forms in HSE06 and r²SCAN, so part of their difference is one of structure. In HSE06's charge +3 and −1 the stack has rebonded well beyond the defect, and an atom over 5 Å away has moved by over 1 Å. Its energy and levels include that rearrangement. In HSE06's charge +3, +2 and +1 the stack's own anions have bonded to each other (O216–O266), which takes two holes. A level that makes such a bond may be the stack's own, and the search reaches it beside only some defects. In HSE06's charge +3, +2 and +1 the added atom has pushed one of the stack's own over 2 Å away. The place given is the added atom's, and the trap may lie several Å from it. In a cell of twice the area, charge +3 and −1 relaxed to other bonds, which is part of its change there.", "HSE06": -2.65, "HISS": -3.47, "r²SCAN": -1.82}, {"member": "0.2 Å into the amorphous InGaZnO₄ from interface 1, amorphous InGaZnO₄ under amorphous Al₂O₃ (started beside O134)", "note": "In HSE06 these atoms have left their sites in the clean stack, by up to 2.1 Å: in charge +1 and 0, O105. The energies and levels of such a charge include that rearrangement. In HSE06's charge +1 the stack's own anions have bonded to each other (O105–O130), which takes two holes. A level that makes such a bond may be the stack's own, and the search reaches it beside only some defects. In HSE06's charge +1 the added atom has pushed one of the stack's own over 2 Å away. The place given is the added atom's, and the trap may lie several Å from it.", "HSE06": -2.39, "HISS": -3.1, "r²SCAN": -1.56}, {"member": "1.8 Å into the amorphous Al₂O₃ from interface 1, amorphous InGaZnO₄ under amorphous Al₂O₃ (started beside O122)", "note": "In HSE06 these atoms have left their sites in the clean stack, by up to 1.7 Å: in charge +1 and 0, O122; in charge −1, O205. The energies and levels of such a charge include that rearrangement. In charge 0 the atoms ended in different forms in HSE06 and r²SCAN, so part of their difference is one of structure. In HSE06's charge +1 the stack's own anions have bonded to each other (O122–O220), which takes two holes. A level that makes such a bond may be the stack's own, and the search reaches it beside only some defects.", "HSE06": -1.28, "HISS": -1.83}], "agreement": {"margin": 0.05, "all methods": {"on_each_member's_sign": {"agree": 5, "disagree": 0}, "on_each_pair's_order": {"agree": 10, "disagree": 0}}, "HISS against HSE06": {"on_each_member's_sign": {"agree": 5, "disagree": 0}, "on_each_pair's_order": {"agree": 10, "disagree": 0}, "mean_difference": -0.696, "mean_absolute_difference_as_percent_of_the_mean_size": 28.5, "mean_absolute_difference_in_changes_between_members_as_percent_of_their_mean_size": 16.4}, "r²SCAN against HSE06": {"on_each_member's_sign": {"agree": 4, "disagree": 0}, "on_each_pair's_order": {"agree": 6, "disagree": 0}, "mean_difference": 0.768, "mean_absolute_difference_as_percent_of_the_mean_size": 28.0, "mean_absolute_difference_in_changes_between_members_as_percent_of_their_mean_size": 24.9}}}, {"quantity": "the level 0/−1, in eV over the valence edge of amorphous InGaZnO₄", "methods_and_checks": ["Plane-wave PAW DFT, with waves that fade out about a cutoff of 510 eV and end at 561, the one k-point (¼, ¼, ¼) and 0.01 eV of Gaussian smearing. The meta-GGA r²SCAN and the screened hybrid HSE06 each relaxed all the atoms, at a fixed lattice. Each cell is a periodic stack of 200 to 350 atoms or so, and a charge's images are corrected for in a model of layered dielectrics. Each charge has the lowest form that a search found near that site with the charge kept at the defect. Where a level lies outside the stack's gap, one of its charges is only metastable, and may lie several eV over a form that gives its carrier to the bands. A layer's band edges are calculated apart, in the same functional on a k-mesh, and lined up by the potential at its inner atoms. They are the bulk material's, and lack a thin layer's confinement, though a monolayer's are those of the lone sheet. A crystal's have r²SCAN's shift from spin–orbit coupling, which nothing else has, and a glass's lie in the tails of its bands. Against 10 measured levels of dangling bonds at Si and SiC under SiO₂, HSE06 was 0.58 eV off on average (28% of the gap). That failed our check, as it did no better between like cases than predicting no change. On Si its +1/0 levels were on average 0.31 eV too low (28%), and its 0/−1 levels 0.13 eV too high (12%). On SiC those of a C adatom over a second-layer C, which may not be the measured centre, were 2.01 eV too high (62%). Against 46 measured levels of main-group defects in bulk crystals, placed in the middle of such stacks' channels, HSE06 gave a value for 43, and was 0.13 eV off on average (7% of the gap). That missed our marks, but beat predicting no change between like cases. Against 24 measured levels of transition metals placed likewise, HSE06 was 0.18 eV off on average (13% of the gap). That passed our check. Against 9 measured levels in insulators, which are less surely assigned, HSE06 gave a value for 7, and was 0.54 eV off on average (8% of the insulator's calculated gap), mostly too low. That missed our marks, but beat predicting no change between like cases. Against 36 measured valence offsets at insulators, HSE06 was 0.73 eV off on average (36% of their size), mostly too low. That missed our marks, but beat predicting no change between like cases. HSE06's isotropic hyperfine couplings were a median of 22% from 9 measured ones. That missed our marks, but beat predicting no change between like cases."], "members": [{"member": "in charge 0, 6.3 Å into the amorphous InGaZnO₄ from interface 2, amorphous InGaZnO₄ over amorphous Al₂O₃; in charge −1, 6.5 Å into the amorphous InGaZnO₄ from interface 1, amorphous InGaZnO₄ under amorphous Al₂O₃ (started beside O75)", "note": "In HSE06 these two charges are never the lowest together. In HSE06 these atoms have left their sites in the clean stack, by up to 2.4 Å: in charge −1, O75. The energies and levels of such a charge include that rearrangement. In HSE06's charge −1 the stack has rebonded well beyond the defect, and an atom over 5 Å away has moved by over 1 Å. Its energy and levels include that rearrangement. In HSE06's charge +1 the stack's own anions have bonded to each other (O140–O242), which takes two holes. A level that makes such a bond may be the stack's own, and the search reaches it beside only some defects. In HSE06's charge −1 the added atom has pushed one of the stack's own over 2 Å away. The place given is the added atom's, and the trap may lie several Å from it. In HSE06's charge −1 the atoms that have moved or rebonded reach nearly or right across the cell, so that form may need its own periodic images. A cell of twice the area gave no check of it.", "HSE06": 0.78, "HISS": 1.26, "TASK": -0.28, "r²SCAN": -0.03}, {"member": "in charge 0, 2.5 Å into the amorphous InGaZnO₄ from interface 1, amorphous InGaZnO₄ under amorphous Al₂O₃; in charge −1, 2.8 Å into the amorphous InGaZnO₄ from interface 1, amorphous InGaZnO₄ under amorphous Al₂O₃ (started beside O74)", "note": "In HSE06 these two charges are never the lowest together. In HSE06's charge +1 the stack's own anions have bonded to each other (O129–O140), which takes two holes. A level that makes such a bond may be the stack's own, and the search reaches it beside only some defects. In a cell of twice the area, charge −1 relaxed to other bonds, which is part of its change there. In a cell of twice the area, charge 0 didn't stay at the defect or gave no result, so it may be bound only by the small cell. In HSE06 the far atoms' potential fits the model of charge −1 poorly, so its correction is less sure.", "HSE06": 0.63, "HISS": 1.18, "TASK": -0.78, "r²SCAN": -0.26}, {"member": "in charge 0, 1.1 Å into the amorphous InGaZnO₄ from interface 1, amorphous InGaZnO₄ under amorphous Al₂O₃; in charge −1, 0.6 Å into the amorphous InGaZnO₄ from interface 1, amorphous InGaZnO₄ under amorphous Al₂O₃ (started beside O216)", "note": "In HSE06 these two charges are never the lowest together. In HSE06 these atoms have left their sites in the clean stack, by up to 2.7 Å: in charge +3, O216 and O266; in charge +2 and +1, O216. The energies and levels of such a charge include that rearrangement. In charge +3 the atoms ended in different forms in HSE06 and r²SCAN, so part of their difference is one of structure. In HSE06's charge +3 and −1 the stack has rebonded well beyond the defect, and an atom over 5 Å away has moved by over 1 Å. Its energy and levels include that rearrangement. In HSE06's charge +3, +2 and +1 the stack's own anions have bonded to each other (O216–O266), which takes two holes. A level that makes such a bond may be the stack's own, and the search reaches it beside only some defects. In HSE06's charge +3, +2 and +1 the added atom has pushed one of the stack's own over 2 Å away. The place given is the added atom's, and the trap may lie several Å from it. In a cell of twice the area, charge +3 and −1 relaxed to other bonds, which is part of its change there.", "HSE06": 1.0, "HISS": 1.48, "TASK": -0.08, "r²SCAN": 0.26}, {"member": "in charge 0, 0.2 Å into the amorphous Al₂O₃ from interface 1, amorphous InGaZnO₄ under amorphous Al₂O₃; in charge −1, 0.2 Å into the amorphous Al₂O₃ from interface 1, amorphous InGaZnO₄ under amorphous Al₂O₃ (started beside O134)", "note": "In HSE06 these two charges are never the lowest together. In HSE06 these atoms have left their sites in the clean stack, by up to 2.1 Å: in charge +1 and 0, O105. The energies and levels of such a charge include that rearrangement. In HSE06's charge +1 the stack's own anions have bonded to each other (O105–O130), which takes two holes. A level that makes such a bond may be the stack's own, and the search reaches it beside only some defects. In HSE06's charge +1 the added atom has pushed one of the stack's own over 2 Å away. The place given is the added atom's, and the trap may lie several Å from it.", "HSE06": 0.79, "HISS": 1.16, "TASK": -0.14, "r²SCAN": 0.09}, {"member": "in charge 0, 1.8 Å into the amorphous Al₂O₃ from interface 1, amorphous InGaZnO₄ under amorphous Al₂O₃; in charge −1, 2.1 Å into the amorphous Al₂O₃ from interface 1, amorphous InGaZnO₄ under amorphous Al₂O₃ (started beside O122)", "note": "In HSE06 these two charges are never the lowest together. In HSE06 these atoms have left their sites in the clean stack, by up to 1.7 Å: in charge +1 and 0, O122; in charge −1, O205. The energies and levels of such a charge include that rearrangement. In charge 0 the atoms ended in different forms in HSE06 and r²SCAN, so part of their difference is one of structure. In HSE06's charge +1 the stack's own anions have bonded to each other (O122–O220), which takes two holes. A level that makes such a bond may be the stack's own, and the search reaches it beside only some defects.", "HSE06": 0.51, "HISS": 0.9, "TASK": -0.18, "r²SCAN": -0.2}], "agreement": {"margin": 0.05, "HISS against HSE06": {"on_each_member's_sign": {"agree": 5, "disagree": 0}, "on_each_pair's_order": {"agree": 8, "disagree": 0, "too_close_to_tell": 2}, "mean_difference": 0.454, "mean_absolute_difference_as_percent_of_the_mean_size": 61.2, "mean_absolute_difference_in_changes_between_members_as_percent_of_their_mean_size": 39.5}, "TASK against HSE06": {"on_each_member's_sign": {"agree": 0, "disagree": 5}, "on_each_pair's_order": {"agree": 6, "disagree": 2, "too_close_to_tell": 2}, "mean_difference": -1.03, "mean_absolute_difference_as_percent_of_the_mean_size": 139.4, "mean_absolute_difference_in_changes_between_members_as_percent_of_their_mean_size": 139.5}, "r²SCAN against HSE06": {"on_each_member's_sign": {"agree": 2, "disagree": 2, "too_close_to_tell": 1}, "on_each_pair's_order": {"agree": 8, "disagree": 1, "too_close_to_tell": 1}, "mean_difference": -0.77, "mean_absolute_difference_as_percent_of_the_mean_size": 103.8, "mean_absolute_difference_in_changes_between_members_as_percent_of_their_mean_size": 42.1}}}, {"quantity": "the level +1/−1, in eV over the valence edge of amorphous InGaZnO₄", "methods_and_checks": ["Plane-wave PAW DFT, with waves that fade out about a cutoff of 510 eV and end at 561, the one k-point (¼, ¼, ¼) and 0.01 eV of Gaussian smearing. The meta-GGA r²SCAN and the screened hybrid HSE06 each relaxed all the atoms, at a fixed lattice. Each cell is a periodic stack of 200 to 350 atoms or so, and a charge's images are corrected for in a model of layered dielectrics. Each charge has the lowest form that a search found near that site with the charge kept at the defect. Where a level lies outside the stack's gap, one of its charges is only metastable, and may lie several eV over a form that gives its carrier to the bands. A layer's band edges are calculated apart, in the same functional on a k-mesh, and lined up by the potential at its inner atoms. They are the bulk material's, and lack a thin layer's confinement, though a monolayer's are those of the lone sheet. A crystal's have r²SCAN's shift from spin–orbit coupling, which nothing else has, and a glass's lie in the tails of its bands. Against 10 measured levels of dangling bonds at Si and SiC under SiO₂, HSE06 was 0.58 eV off on average (28% of the gap). That failed our check, as it did no better between like cases than predicting no change. On Si its +1/0 levels were on average 0.31 eV too low (28%), and its 0/−1 levels 0.13 eV too high (12%). On SiC those of a C adatom over a second-layer C, which may not be the measured centre, were 2.01 eV too high (62%). Against 46 measured levels of main-group defects in bulk crystals, placed in the middle of such stacks' channels, HSE06 gave a value for 43, and was 0.13 eV off on average (7% of the gap). That missed our marks, but beat predicting no change between like cases. Against 24 measured levels of transition metals placed likewise, HSE06 was 0.18 eV off on average (13% of the gap). That passed our check. Against 9 measured levels in insulators, which are less surely assigned, HSE06 gave a value for 7, and was 0.54 eV off on average (8% of the insulator's calculated gap), mostly too low. That missed our marks, but beat predicting no change between like cases. Against 36 measured valence offsets at insulators, HSE06 was 0.73 eV off on average (36% of their size), mostly too low. That missed our marks, but beat predicting no change between like cases. HSE06's isotropic hyperfine couplings were a median of 22% from 9 measured ones. That missed our marks, but beat predicting no change between like cases."], "members": [{"member": "in charge +1, 6.4 Å into the amorphous InGaZnO₄ from interface 2, amorphous InGaZnO₄ over amorphous Al₂O₃; in charge −1, 6.5 Å into the amorphous InGaZnO₄ from interface 1, amorphous InGaZnO₄ under amorphous Al₂O₃ (started beside O75)", "note": "In HSE06 these atoms have left their sites in the clean stack, by up to 2.4 Å: in charge −1, O75. The energies and levels of such a charge include that rearrangement. In HSE06's charge −1 the stack has rebonded well beyond the defect, and an atom over 5 Å away has moved by over 1 Å. Its energy and levels include that rearrangement. In HSE06's charge +1 the stack's own anions have bonded to each other (O140–O242), which takes two holes. A level that makes such a bond may be the stack's own, and the search reaches it beside only some defects. In HSE06's charge −1 the added atom has pushed one of the stack's own over 2 Å away. The place given is the added atom's, and the trap may lie several Å from it. In HSE06's charge −1 the atoms that have moved or rebonded reach nearly or right across the cell, so that form may need its own periodic images. A cell of twice the area gave no check of it.", "HSE06": 1.38, "HISS": 1.92, "TASK": 0.24, "r²SCAN": 0.39}, {"member": "in charge +1, 4.2 Å into the amorphous InGaZnO₄ from interface 1, amorphous InGaZnO₄ under amorphous Al₂O₃; in charge −1, 2.8 Å into the amorphous InGaZnO₄ from interface 1, amorphous InGaZnO₄ under amorphous Al₂O₃ (started beside O74)", "note": "In HSE06's charge +1 the stack's own anions have bonded to each other (O129–O140), which takes two holes. A level that makes such a bond may be the stack's own, and the search reaches it beside only some defects. In a cell of twice the area, charge −1 relaxed to other bonds, which is part of its change there. In a cell of twice the area, charge 0 didn't stay at the defect or gave no result, so it may be bound only by the small cell. In HSE06 the far atoms' potential fits the model of charge −1 poorly, so its correction is less sure.", "HSE06": 1.3, "HISS": 1.8, "TASK": 0.11, "r²SCAN": 0.35}, {"member": "in charge +1, 0.4 Å into the amorphous InGaZnO₄ from interface 1, amorphous InGaZnO₄ under amorphous Al₂O₃; in charge −1, 0.6 Å into the amorphous InGaZnO₄ from interface 1, amorphous InGaZnO₄ under amorphous Al₂O₃ (started beside O216)", "note": "In HSE06 these atoms have left their sites in the clean stack, by up to 2.7 Å: in charge +3, O216 and O266; in charge +2 and +1, O216. The energies and levels of such a charge include that rearrangement. In charge +3 the atoms ended in different forms in HSE06 and r²SCAN, so part of their difference is one of structure. In HSE06's charge +3 and −1 the stack has rebonded well beyond the defect, and an atom over 5 Å away has moved by over 1 Å. Its energy and levels include that rearrangement. In HSE06's charge +3, +2 and +1 the stack's own anions have bonded to each other (O216–O266), which takes two holes. A level that makes such a bond may be the stack's own, and the search reaches it beside only some defects. In HSE06's charge +3, +2 and +1 the added atom has pushed one of the stack's own over 2 Å away. The place given is the added atom's, and the trap may lie several Å from it. In a cell of twice the area, charge +3 and −1 relaxed to other bonds, which is part of its change there.", "HSE06": 1.55, "HISS": 2.18, "TASK": 0.27, "r²SCAN": 0.55}, {"member": "in charge +1, 0.2 Å into the amorphous InGaZnO₄ from interface 1, amorphous InGaZnO₄ under amorphous Al₂O₃; in charge −1, 0.2 Å into the amorphous Al₂O₃ from interface 1, amorphous InGaZnO₄ under amorphous Al₂O₃ (started beside O134)", "note": "In HSE06 these atoms have left their sites in the clean stack, by up to 2.1 Å: in charge +1 and 0, O105. The energies and levels of such a charge include that rearrangement. In HSE06's charge +1 the stack's own anions have bonded to each other (O105–O130), which takes two holes. A level that makes such a bond may be the stack's own, and the search reaches it beside only some defects. In HSE06's charge +1 the added atom has pushed one of the stack's own over 2 Å away. The place given is the added atom's, and the trap may lie several Å from it.", "HSE06": 1.17, "HISS": 1.78, "TASK": -0.17, "r²SCAN": 0.15}, {"member": "in charge +1, 1.8 Å into the amorphous Al₂O₃ from interface 1, amorphous InGaZnO₄ under amorphous Al₂O₃; in charge −1, 2.1 Å into the amorphous Al₂O₃ from interface 1, amorphous InGaZnO₄ under amorphous Al₂O₃ (started beside O122)", "note": "In HSE06 these atoms have left their sites in the clean stack, by up to 1.7 Å: in charge +1 and 0, O122; in charge −1, O205. The energies and levels of such a charge include that rearrangement. In charge 0 the atoms ended in different forms in HSE06 and r²SCAN, so part of their difference is one of structure. In HSE06's charge +1 the stack's own anions have bonded to each other (O122–O220), which takes two holes. A level that makes such a bond may be the stack's own, and the search reaches it beside only some defects.", "HSE06": 0.62, "HISS": 1.01, "TASK": -0.35}], "agreement": {"margin": 0.05, "HISS against HSE06": {"on_each_member's_sign": {"agree": 5, "disagree": 0}, "on_each_pair's_order": {"agree": 9, "disagree": 0, "too_close_to_tell": 1}, "mean_difference": 0.534, "mean_absolute_difference_as_percent_of_the_mean_size": 44.4, "mean_absolute_difference_in_changes_between_members_as_percent_of_their_mean_size": 28.5}, "TASK against HSE06": {"on_each_member's_sign": {"agree": 3, "disagree": 2}, "on_each_pair's_order": {"agree": 9, "disagree": 0, "too_close_to_tell": 1}, "mean_difference": -1.18, "mean_absolute_difference_as_percent_of_the_mean_size": 98.3, "mean_absolute_difference_in_changes_between_members_as_percent_of_their_mean_size": 42.5}, "r²SCAN against HSE06": {"on_each_member's_sign": {"agree": 4, "disagree": 0}, "on_each_pair's_order": {"agree": 5, "disagree": 0, "too_close_to_tell": 1}, "mean_difference": -0.99, "mean_absolute_difference_as_percent_of_the_mean_size": 73.3, "mean_absolute_difference_in_changes_between_members_as_percent_of_their_mean_size": 18.0}}}, {"quantity": "the formation energy of charge −1, in eV, with atoms exchanged with their elements and the Fermi level at the valence edge of amorphous InGaZnO₄", "methods_and_checks": ["Plane-wave PAW DFT, with waves that fade out about a cutoff of 510 eV and end at 561, the one k-point (¼, ¼, ¼) and 0.01 eV of Gaussian smearing. The meta-GGA r²SCAN and the screened hybrid HSE06 each relaxed all the atoms, at a fixed lattice. Each cell is a periodic stack of 200 to 350 atoms or so, and a charge's images are corrected for in a model of layered dielectrics. Each charge has the lowest form that a search found near that site with the charge kept at the defect. Where a level lies outside the stack's gap, one of its charges is only metastable, and may lie several eV over a form that gives its carrier to the bands. A layer's band edges are calculated apart, in the same functional on a k-mesh, and lined up by the potential at its inner atoms. They are the bulk material's, and lack a thin layer's confinement, though a monolayer's are those of the lone sheet. A crystal's have r²SCAN's shift from spin–orbit coupling, which nothing else has, and a glass's lie in the tails of its bands. Against 10 measured levels of dangling bonds at Si and SiC under SiO₂, HSE06 was 0.58 eV off on average (28% of the gap). That failed our check, as it did no better between like cases than predicting no change. On Si its +1/0 levels were on average 0.31 eV too low (28%), and its 0/−1 levels 0.13 eV too high (12%). On SiC those of a C adatom over a second-layer C, which may not be the measured centre, were 2.01 eV too high (62%). Against 46 measured levels of main-group defects in bulk crystals, placed in the middle of such stacks' channels, HSE06 gave a value for 43, and was 0.13 eV off on average (7% of the gap). That missed our marks, but beat predicting no change between like cases. Against 24 measured levels of transition metals placed likewise, HSE06 was 0.18 eV off on average (13% of the gap). That passed our check. Against 9 measured levels in insulators, which are less surely assigned, HSE06 gave a value for 7, and was 0.54 eV off on average (8% of the insulator's calculated gap), mostly too low. That missed our marks, but beat predicting no change between like cases. Against 36 measured valence offsets at insulators, HSE06 was 0.73 eV off on average (36% of their size), mostly too low. That missed our marks, but beat predicting no change between like cases. HSE06's isotropic hyperfine couplings were a median of 22% from 9 measured ones. That missed our marks, but beat predicting no change between like cases."], "members": [{"member": "6.5 Å into the amorphous InGaZnO₄ from interface 1, amorphous InGaZnO₄ under amorphous Al₂O₃ (started beside O75)", "note": "In HSE06 these atoms have left their sites in the clean stack, by up to 2.4 Å: in charge −1, O75. The energies and levels of such a charge include that rearrangement. In HSE06's charge −1 the stack has rebonded well beyond the defect, and an atom over 5 Å away has moved by over 1 Å. Its energy and levels include that rearrangement. In HSE06's charge +1 the stack's own anions have bonded to each other (O140–O242), which takes two holes. A level that makes such a bond may be the stack's own, and the search reaches it beside only some defects. In HSE06's charge −1 the added atom has pushed one of the stack's own over 2 Å away. The place given is the added atom's, and the trap may lie several Å from it. In HSE06's charge −1 the atoms that have moved or rebonded reach nearly or right across the cell, so that form may need its own periodic images. A cell of twice the area gave no check of it.", "HSE06": -0.1, "HISS": 0.22, "r²SCAN": -1.34}, {"member": "2.8 Å into the amorphous InGaZnO₄ from interface 1, amorphous InGaZnO₄ under amorphous Al₂O₃ (started beside O74)", "note": "In HSE06's charge +1 the stack's own anions have bonded to each other (O129–O140), which takes two holes. A level that makes such a bond may be the stack's own, and the search reaches it beside only some defects. In a cell of twice the area, charge −1 relaxed to other bonds, which is part of its change there. In a cell of twice the area, charge 0 didn't stay at the defect or gave no result, so it may be bound only by the small cell. In HSE06 the far atoms' potential fits the model of charge −1 poorly, so its correction is less sure.", "HSE06": -0.45, "HISS": -0.1, "r²SCAN": -1.69}, {"member": "0.6 Å into the amorphous InGaZnO₄ from interface 1, amorphous InGaZnO₄ under amorphous Al₂O₃ (started beside O216)", "note": "In HSE06 these atoms have left their sites in the clean stack, by up to 2.7 Å: in charge +3, O216 and O266; in charge +2 and +1, O216. The energies and levels of such a charge include that rearrangement. In charge +3 the atoms ended in different forms in HSE06 and r²SCAN, so part of their difference is one of structure. In HSE06's charge +3 and −1 the stack has rebonded well beyond the defect, and an atom over 5 Å away has moved by over 1 Å. Its energy and levels include that rearrangement. In HSE06's charge +3, +2 and +1 the stack's own anions have bonded to each other (O216–O266), which takes two holes. A level that makes such a bond may be the stack's own, and the search reaches it beside only some defects. In HSE06's charge +3, +2 and +1 the added atom has pushed one of the stack's own over 2 Å away. The place given is the added atom's, and the trap may lie several Å from it. In a cell of twice the area, charge +3 and −1 relaxed to other bonds, which is part of its change there.", "HSE06": 0.45, "HISS": 0.9, "r²SCAN": -0.73}, {"member": "0.2 Å into the amorphous Al₂O₃ from interface 1, amorphous InGaZnO₄ under amorphous Al₂O₃ (started beside O134)", "note": "In HSE06 these atoms have left their sites in the clean stack, by up to 2.1 Å: in charge +1 and 0, O105. The energies and levels of such a charge include that rearrangement. In HSE06's charge +1 the stack's own anions have bonded to each other (O105–O130), which takes two holes. A level that makes such a bond may be the stack's own, and the search reaches it beside only some defects. In HSE06's charge +1 the added atom has pushed one of the stack's own over 2 Å away. The place given is the added atom's, and the trap may lie several Å from it.", "HSE06": -0.05, "HISS": 0.45, "r²SCAN": -1.26}, {"member": "2.1 Å into the amorphous Al₂O₃ from interface 1, amorphous InGaZnO₄ under amorphous Al₂O₃ (started beside O122)", "note": "In HSE06 these atoms have left their sites in the clean stack, by up to 1.7 Å: in charge +1 and 0, O122; in charge −1, O205. The energies and levels of such a charge include that rearrangement. In charge 0 the atoms ended in different forms in HSE06 and r²SCAN, so part of their difference is one of structure. In HSE06's charge +1 the stack's own anions have bonded to each other (O122–O220), which takes two holes. A level that makes such a bond may be the stack's own, and the search reaches it beside only some defects.", "HSE06": -0.04, "HISS": 0.2, "r²SCAN": -1.14}, {"member": "4.8 Å into the amorphous Al₂O₃ from interface 1, amorphous InGaZnO₄ under amorphous Al₂O₃ (started beside O79)", "HSE06": -0.11, "HISS": 0.27, "r²SCAN": -1.33}], "agreement": {"margin": 0.05, "all methods": {"on_each_member's_sign": {"agree": 1, "disagree": 5}, "on_each_pair's_order": {"agree": 10, "disagree": 2, "too_close_to_tell": 3}}, "HISS against HSE06": {"on_each_member's_sign": {"agree": 2, "disagree": 2, "too_close_to_tell": 2}, "on_each_pair's_order": {"agree": 10, "disagree": 1, "too_close_to_tell": 4}, "mean_difference": 0.373, "mean_absolute_difference_as_percent_of_the_mean_size": 186.7, "mean_absolute_difference_in_changes_between_members_as_percent_of_their_mean_size": 36.1}, "r²SCAN against HSE06": {"on_each_member's_sign": {"agree": 3, "disagree": 1, "too_close_to_tell": 2}, "on_each_pair's_order": {"agree": 12, "disagree": 0, "too_close_to_tell": 3}, "mean_difference": -1.2, "mean_absolute_difference_as_percent_of_the_mean_size": 599.2, "mean_absolute_difference_in_changes_between_members_as_percent_of_their_mean_size": 18.7}}}]}